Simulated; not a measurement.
{"material": "amorphous Al₈₇La₁₃ oxide", "nominal_atomic_percent": {"Al": 34.8, "La": 5.2, "O": 60.0}, "how_its_cells_were_made": "The learned potential PET-MAD-S 1.6 cooled 6 melts of about 100 atoms (starting temperature 3200 to 3600 K) at 70 to 78 K/ps, with its pressure corrected to DFT's, to 45% of their starting temperature, and then to 300 K in a few ps. VASP, in r²SCAN+rVV10 without spin, then relaxed each glass's atoms and volume at 0 K. Springs kept the hot anions from pairing. So fast a quench leaves more disorder than a real glass has, and the composition may really crystallise or unmix.", "cell": "Number 1 of 6. One cell's values scatter about the glass's.", "atoms_in_the_cell": {"Al": 35, "La": 5, "O": 60}, "structure": {"method": "A learned potential's quench, last relaxed in r²SCAN+rVV10 by our DFT code.", "cubic_cell_side_angstrom": 10.594, "positions_angstrom": {"Al": [[1.99, 6.06, 4.66], [0.66, 8.55, 1.55], [4.46, 1.03, 2.55], [10.45, 6.04, 2.33], [8.61, 1.38, 7.01], [8.17, 9.27, 3.92], [2.42, 6.07, 1.26], [9.66, 1.63, 4.17], [4.54, 10.12, 10.31], [7.42, 6.54, 8.48], [6.5, 3.77, 7.0], [10.46, 8.37, 7.76], [4.14, 3.83, 1.67], [5.75, 0.71, 8.2], [6.47, 1.04, 5.16], [5.0, 6.03, 0.07], [2.4, 7.59, 9.59], [8.03, 7.73, 1.05], [0.15, 0.22, 2.52], [3.55, 0.59, 5.61], [7.92, 2.57, 9.48], [6.3, 3.3, 3.63], [3.24, 7.94, 6.02], [8.86, 4.54, 3.76], [7.76, 4.53, 1.14], [4.71, 2.81, 9.8], [10.26, 0.15, 9.88], [0.96, 9.23, 4.89], [0.79, 0.73, 6.51], [6.68, 8.53, 6.14], [4.76, 8.14, 8.38], [7.75, 9.45, 8.9], [10.39, 6.1, 9.68], [2.53, 1.51, 8.68], [9.24, 7.22, 5.28]], "La": [[7.35, 0.57, 1.4], [10.01, 4.43, 6.77], [5.66, 6.53, 3.48], [0.73, 3.22, 0.46], [2.98, 4.87, 7.79]], "O": [[4.22, 6.39, 1.63], [6.97, 6.18, 1.15], [8.99, 0.16, 3.11], [6.82, 9.85, 4.99], [0.45, 4.71, 8.77], [1.15, 0.97, 9.53], [7.75, 9.17, 0.04], [9.0, 1.35, 10.17], [4.97, 10.32, 1.38], [5.02, 8.34, 6.62], [8.72, 6.7, 9.69], [0.62, 9.6, 6.78], [0.04, 10.07, 0.87], [3.14, 7.34, 7.77], [9.76, 6.96, 6.93], [7.21, 4.85, 3.98], [6.31, 1.81, 9.7], [4.22, 2.15, 1.19], [3.19, 6.03, 9.99], [3.51, 1.12, 3.97], [7.38, 8.56, 2.53], [1.53, 6.19, 2.93], [9.6, 3.3, 4.67], [2.49, 4.26, 1.45], [6.05, 1.37, 3.42], [8.29, 1.22, 5.34], [1.59, 4.84, 5.9], [5.78, 9.67, 9.03], [7.49, 0.3, 7.81], [5.73, 6.82, 9.21], [9.57, 9.57, 8.76], [0.06, 1.94, 2.46], [4.84, 4.16, 3.2], [8.35, 4.05, 10.19], [1.48, 7.58, 5.37], [5.16, 0.74, 6.47], [5.15, 4.27, 0.18], [3.6, 8.86, 9.62], [7.24, 3.09, 2.04], [4.13, 0.92, 9.18], [2.86, 9.59, 5.46], [7.46, 8.17, 7.7], [7.29, 5.31, 7.25], [10.26, 1.81, 7.25], [1.08, 9.39, 3.05], [9.31, 4.7, 2.07], [3.73, 6.52, 4.98], [1.98, 7.8, 0.77], [7.51, 7.45, 5.05], [5.09, 3.5, 8.04], [9.69, 8.79, 4.71], [9.77, 7.57, 1.71], [0.55, 5.65, 0.63], [7.92, 2.85, 7.71], [2.87, 3.09, 9.38], [6.29, 2.91, 5.45], [2.43, 1.31, 6.91], [9.81, 5.96, 4.2], [0.46, 0.62, 4.79], [0.73, 7.51, 9.04]]}}, "density": {"method": "The volume that VASP's r²SCAN+rVV10 gave after the learned potential's quench.", "known_error": "It was 4% from the measured density (root mean square) in 45 oxide glasses and dense films.", "g_per_cm3": 3.63}, "thermal_conductivity": {"method": "Calculated by the harmonic theory of Allen and Feldman, in r²SCAN+rVV10 without spin, by our plane-wave PAW DFT code. That relaxed the cell's atoms again at its volume, to 0.003 eV/Å, and found its force constants by perturbation theory, at 500 eV and Γ. They were interpolated to 4×4×4 wavevectors, with the long-ranged forces of the Born charges. A mode's diffusivity sums its couplings to the others by the heat flux, and we gave that sum's delta function a Gaussian's standard deviation of 1.4 meV, which is four spacings of the lower half of the modes. The modes have Bose–Einstein statistics, and the structure is frozen at every temperature. Anharmonicity, the long free paths of sound waves, any electrons' heat and a film's interfaces are left out.", "known_error": "It usually reads low, and it failed its check on films. For about 55 bulk oxide glasses at room temperature, it gave a median 0.8 of the measured value, and 0.65 to 1.1 for eight in ten. About a quarter of those were measured as diffusivities, which we multiplied by our own heat capacities. For 19 oxide and nitride films the median was 0.8 too, but that range was 0.5 to 1.6, and it predicted the changes between one laboratory's films no better than assuming none. In–Zn and In–Ga–Zn oxides read 0.45 to 0.75, and no oxide of Hf or Zr could be checked. Other temperatures are nearly unchecked, and the cold values can be much lower still, as Si₃N₄'s was at 100 K.", "at_300_k_w_per_m_k": 1.17, "along_x_y_and_z_at_300_k_w_per_m_k": [1.17, 1.07, 1.27], "by_temperature_w_per_m_k": {"100 K": 0.453, "150 K": 0.713, "200 K": 0.915, "250 K": 1.06, "300 K": 1.17, "400 K": 1.31, "500 K": 1.4, "600 K": 1.45}}, "dielectric_response": {"method": "Perturbation theory in r²SCAN+rVV10 by our DFT code, on a shifted 2×2×2 mesh, with the ions' part from the harmonic modes at Γ. One soft mode can dominate that part in a cell.", "known_error": "These weren't themselves checked against measurements. In 356 oxide cells both constants were a median 2% above those of a method in VASP, whose static constant erred by about 25% against measured oxides. That one was 1.6 to 1.8 times too high for five of nine films with much La or Zr, and only 0.4 to 0.6 of the four highest measured constants, those of Nb₂O₅, SrTa₂O₆, LaLuO₃ and a bismuth borate.", "electronic_dielectric_constant": 2.97, "static_dielectric_constant": 12.8, "mean_born_charges_e": {"Al": 2.73, "La": 3.91, "O": -1.92}}, "run_times": ["r²SCAN+rVV10 relaxation, perturbation theory with a field and Allen–Feldman sums in our DFT code (100 atoms): 354 s on 16 vCPUs (AMD EPYC)."]}